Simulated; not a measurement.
{"formula": "Mg17PtAl11", "space_group": "Cm", "property": "plasma frequency and Fermi velocity", "method": {"name": "r²SCAN", "program": "The DFT code and BoltzTraP2 26.3.1", "known_error": "In our tests on 28 metals, its plasma frequencies missed the measured ones by 13% in the median and were mostly too high, most of all in the magnets Fe and FeSn, at 1.7 and 2.6 times the measured."}, "notes": ["BoltzTraP2 interpolated the bands from 2062 irreducible k-points. The sums over the Fermi surface are at 300 K, without spin–orbit coupling. The plasma frequency is Drude's, unscreened. All electrons are taken to have one mean free path λ, which isn't calculated. Correlations that make electrons heavier are left out."], "structure": {"cell": {"a": 10.402, "b": 14.741, "c": 8.928, "beta": 125.07}, "sites": [["Mg", "2a", 0, 0, 0], ["Mg", "2a", -0.0007, 0, 0.6432], ["Mg", "2a", 0.3165, 0, 0.7053], ["Mg", "2a", 0.3493, 0, 0.3421], ["Mg", "2a", 0.6122, 0, 0.2802], ["Mg", "4b", 0.0164, 0.3015, 0.3121], ["Mg", "4b", 0.0458, 0.3606, 0.9981], ["Mg", "4b", 0.2007, 0.1994, 0.6811], ["Mg", "4b", 0.3291, 0.3313, 0.002], ["Mg", "4b", 0.3405, 0.345, 0.3865], ["Mg", "4b", 0.4433, 0.158, 0.5975], ["Pt", "2a", 0.8199, 0, 0.179], ["Al", "2a", 0.6408, 0, 0.8324], ["Al", "4b", 0.0848, 0.0905, 0.3583], ["Al", "4b", 0.1844, 0.1827, 0.1848], ["Al", "4b", 0.2258, 0.4083, 0.6317], ["Al", "4b", 0.2761, 0.0899, 0.9948], ["Al", "4b", 0.4982, 0.3179, 0.8111]], "relaxed_in": "r²SCAN", "starting_structure": "a calculated one from the Materials Project"}, "values": {"plasma_frequency_eV": 3.77, "rms_fermi_velocity_1e5_m_per_s": 5.42, "resistivity_times_mean_free_path_1e-16_ohm_m2": 20.3, "lowest_plasma_frequency_eV": 3.67, "highest_plasma_frequency_eV": 3.87, "resistivity_times_mean_free_path_along_best_axis_1e-16_ohm_m2": 19.3, "resistivity_times_mean_free_path_along_worst_axis_1e-16_ohm_m2": 21.3}, "ground_state": {"method": "r²SCAN", "program": "dft", "energy_above_hull_meV_per_atom": 16, "magnetic_order": "none"}, "notes_on_the_results": {"notes": ["The plasma frequency is 3.87 eV at 11° from the normal to the bc plane, 3.75 at 11° from c and 3.67 along b, with a root mean square of 3.77. On their own k-mesh, these sums have 0.36 states per eV and atom at the Fermi level.", "The resistivity times λ is 19.3 × 10⁻¹⁶ Ω m² at 11° from the normal to the bc plane, 20.4 at 11° from c and 21.3 along b, with a harmonic mean of 20.3."]}, "run_times": {"this_property": ["r²SCAN single point with band energies, 10 runs (29 atoms, 90 k-points): from 43 s (bands at 48 k-points) to 3.6 min (bands at 1,031 k-points) on 16 vCPUs (AMD EPYC), summing to 21 min.", "BoltzTraP2, band interpolation and Boltzmann transport, 5 runs (29 atoms): from 3 s (10 bands, 48 irreducible k-points) to 26 s (12 bands, 2,062 irreducible k-points) on 4 vCPUs (AMD EPYC), summing to 45 s.", "Together these used 5.7 vCPU-hours."]}}